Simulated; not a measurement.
{"formula": "CeAg3Cl8", "space_group": "R-3m", "property": "orbital make-up of the electronic states", "method": {"name": "r²SCAN+rVV10, with Löwdin's projections of the states", "program": "our DFT code", "known_error": "In our tests on 61 crystals, our DFT code and VASP agreed within 0.05 eV on a centre and 1 point on a share nine times in ten, but another choice of orbitals often changes a share by 10 to 60% of itself, and typically moves a centre by 0.1 eV, or by 0.3 for an early metal's d and 0.7 for a metal's p."}, "notes": ["Our DFT code projects the states on free atoms' orbitals, made orthogonal by Löwdin's method, and our own script averages over energy, so counts and shares are approximate.", "A shell's centre is the mean energy of the middle 80% of its filled states, over all its element's atoms, and its marks are the means around their 10% and 90% points. Its count includes its share of the bonds, so a formally empty shell has one too.", "Energies are from the Fermi level, and states are counted down to −12 eV, or −17 for Ce 5d and Cl 3p. A shell may have gaps between its marks, so its centre is a mean and needn't be a level. Weight in a distant band can pull a mark far out, and the centre too.", "Densities of states are of both spins, and are converged to about 5%, except beside narrow peaks and in dips. Those at the Fermi level are averaged over about 0.1 eV, so beside a steep edge they take in its tail.", "The rest of the states lies in shells that aren't named, such as most elements' outer s, or in no orbital, as between the atoms. Most metals' empty p shells aren't projected on, so their neighbours' counts and shares take in part of that weight.", "The d shell of Ce is wide enough to take in part of the neighbours' states, so its weight in the filled states and at the Fermi level can be too high.", "These states are calculated without spin–orbit coupling, which would split Ce 4f.", "The remaining notes are on the crystal's structure and ground state.", "r²SCAN leaves the 4f electron of trivalent Ce at the Fermi level, which can make an insulator a metal. A partly filled 4f shell has several states in r²SCAN, and a calculation can end in one that is up to 0.1 eV per atom above the lowest.", "Without a U, r²SCAN+rVV10 can turn an insulating oxide or halide with moments into a metal.", "r²SCAN+rVV10 can give a metal moments that are too large, or that the real one lacks, and can choose the wrong order."], "caution": "The crystal's structure or ground state is in some doubt; see the notes after the results.", "values": {"filled_shells": {"Ag 4d": {"electrons_per_atom": 9.8, "centre_eV": -2.48, "lower_mark_eV": -4.0, "upper_mark_eV": -0.7}, "Ce 5d": {"electrons_per_atom": 1.9, "centre_eV": null, "lower_mark_eV": null, "upper_mark_eV": -2.3}, "Ce 4f": {"electrons_per_atom": 1.0, "centre_eV": -1.82, "lower_mark_eV": -3.0, "upper_mark_eV": -0.5}, "Cl 3p": {"electrons_per_atom": 5.4, "centre_eV": -2.74, "lower_mark_eV": -4.1, "upper_mark_eV": -0.8}}, "states_at_the_fermi_level_per_eV_per_atom": 0.61, "mean_states_per_eV_per_atom_in_ranges_from_the_fermi_level": {"−1.5 to 0 eV": 0.65, "−0.3 to 0 eV": 0.74, "0 to 0.3 eV": 0.28, "0 to 1.5 eV": 0.83}, "shares_at_the_fermi_level_percent": {"Cl 3p": 52, "Ag 4d": 42, "Ce 4f": 3, "Ce 5d": 1, "the rest": 2}, "states_at_the_fermi_level_per_eV_per_atom_of_its_element": {"Ag 4d": 1.02, "Ce 5d": 0.076, "Ce 4f": 0.24, "Cl 3p": 0.48}}, "structure": {"cell": {"a": 7.779, "c": 17.328}, "sites": [["Ag", "9d", 0.5, 0, 0.5], ["Ce", "3b", 0, 0, 0.5], ["Cl", "6c", 0, 0, 0.2353], ["Cl", "18h", 0.1592, 0.8408, 0.5893]], "relaxed_in": "r²SCAN+rVV10", "starting_structure": "a calculated one from the Alexandria database"}, "ground_state": {"method": "r²SCAN+rVV10", "program": "our DFT code", "energy_above_hull_meV_per_atom": 43, "magnetic_order": "ferromagnetic", "kind_of_order_is_decided_in_this_method": false}, "notes_on_the_results": {"notes": ["Part of Ce 5d lies far down, among the s bands, which pull its lower mark down to −14.9 eV, and can pull its centre too, which comes out at −5.15 eV, so neither is given as a value.", "Within 1.5 eV of the Fermi level the density of states, per eV and atom and averaged over about 0.1 eV, is highest (2.80) at +0.70 eV. It stays above half of that from +0.58 to +1.03 eV. Within 1.5 eV of the Fermi level it is lowest (0.000) at the upper end of that range.", "The remaining notes are on the crystal's structure and ground state.", "The crystal's relaxation began in space group C2/m with 12 atoms in the primitive cell, and ended within 0.03 Å of the higher symmetry of space group R-3m.", "The magnetic order is undecided, since the lowest states are too close to rank with confidence.", "The ground state's Fermi level lies about 0.1 eV below a gap of about 0.4 eV, with 1 hole between them for every 12 atoms."]}, "run_times": {"this_property": ["Our DFT code, r²SCAN+rVV10 single point with density of states (12 atoms, 6×6×6 k-mesh, 11×11×11 k-mesh for the density of states, spin-polarised): 5.2 min on 16 vCPUs (Intel Xeon)."]}}